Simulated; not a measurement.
{"formula": "CaPbGa4O8", "space_group": "Imm2", "property": "relaxed structure and formation energy", "method": {"name": "r²SCAN", "program": "dft", "known_error": "On oxides and halides in our tests, it missed measured formation enthalpies by 0.07 eV per atom and volumes by 1% on average. Its competing phases and elements may have used any of our builds. Put on one zero, their energies agreed within 0.13 meV per atom in nine of ten, but about one magnetic run in fifty ended in another state."}, "notes": ["A learned potential took the relaxation's first steps, and DFT finished it. No distortion of lower symmetry was looked for, except any that an order of spins or orbitals brings, so the crystal may be unstable against one.", "The values with spin–orbit coupling rest on a further run, with no atom moved. All the others leave it out. In our tests on four compounds of Pb, formation energies lay 0.12 eV per atom below measured enthalpies on average without the coupling, and 0.03 below with it.", "The hull is built from a list of measured and predicted phases of these elements, in the same method. Most of those were relaxed by a learned potential and then loosely by DFT, which in a few left the potential's cell as it was.", "Without spin–orbit coupling, which lowers free atoms of Tl, Pb, Bi and Po, the cohesive energy is too high.", "A label such as O1 counts that element's sites, in the structure's order.", "The formation energy is relative to fcc Ca, fcc Pb, α-Ga and O₂ molecules.", "Our list of phases has no other structure of this formula, so none was compared.", "The gap in r²SCAN is typically 20 to 30% too narrow, by our tests.", "With spin–orbit coupling a gap in r²SCAN is usually too narrow, so it needn't be nearer the real one than the gap without."], "values": {"formation_energy_eV_per_atom": -2.135, "energy_above_hull_meV_per_atom": 19, "cohesive_energy_eV_per_atom": 4.92, "band_gap_eV": 3.93, "gap_is_direct": true, "least_direct_gap_eV": 3.93, "density_g_per_cm3": 5.69, "volume_Å3_per_atom": 13.64, "magnetic_order": "none", "formation_energy_with_spin_orbit_eV_per_atom": -2.112, "band_gap_with_spin_orbit_eV": 3.55, "least_direct_gap_with_spin_orbit_eV": 3.6, "dimensions_of_bonding": 3, "is_polar": true, "nearest_neighbours_Å": {"Ga–O": 1.83, "Ca–O": 2.36, "Pb–O": 2.41}, "neighbours": {"Ca": "8 O (2 at 2.36, 4 at 2.41 and 2 at 3.07 Å)", "Pb": "6 O (2 at 2.41 and 4 at 2.92 Å, the nearest two 79° apart) [2 more O at 3.11 Å]", "Ga": "4 O (1 at 1.83, 2 at 1.84 and 1 at 1.86 Å) [GaO₄ tetrahedron, angles 101 to 115°]", "O1": "2 Ga at 1.86 Å (111° apart), 1 Pb at 2.41 Å and 1 Ca at 3.07 Å", "O2": "2 Ga at 1.83 Å (138° apart) and 1 Ca at 2.36 Å", "O3": "2 Ga at 1.84 Å (112° apart), 1 Ca at 2.41 Å and 1 Pb at 2.92 Å"}, "shortest_distances_of_other_pairs_Å": {"Ga–Ga": 3.05, "Ca–Ga": 3.35, "Pb–Ga": 3.5}, "lowest_mixture_of_other_formulas": [{"formula": "CaGa4O7", "space_group": "C2/c", "share_of_atoms": 0.857, "formation_energy_eV_per_atom": -2.306, "structure_is_from": "the Materials Project"}, {"formula": "PbO", "space_group": "P4/nmm", "share_of_atoms": 0.143, "formation_energy_eV_per_atom": -1.248, "structure_is_from": "the Materials Project"}], "energy_above_that_mixture_meV_per_atom": 19}, "structure": {"cell": {"a": 8.076, "b": 9.166, "c": 5.16}, "sites": [["Ca", "2a", 0, 0, 0], ["Pb", "2b", 0, 0.5, 0.4796], ["Ga", "8e", 0.2121, 0.1674, 0.472], ["O", "4c", 0.3109, 0, 0.341], ["O", "4d", 0, 0.1688, 0.3453], ["O", "8e", 0.2054, 0.1639, 0.8281]], "relaxed_in": "r²SCAN", "before_relaxation": {"source": "a calculated one, made by putting other elements into a structure from the Materials Project or the Crystallography Open Database and relaxing it with the learned potential PET-OMat", "space_group": "Imm2", "cell": {"a": 8.193, "b": 9.288, "c": 5.241}, "sites": [["Ca", "2a", 0, 0, 0], ["Pb", "2b", 0, 0.5, 0.4805], ["Ga", "8e", 0.2113, 0.1679, 0.4702], ["O", "4c", 0.3094, 0, 0.3391], ["O", "4d", 0, 0.1694, 0.3412], ["O", "8e", 0.2055, 0.1636, 0.8258]]}}, "notes_on_the_results": {"notes": ["Through its 8 O, Ca shares faces with 2 Pb, edges with 4 Ga, and corners with 8 Ga. Through its 6 O, Pb shares faces with 2 Ca, and corners with 12 Ga. Through its 4 O, Ga shares an edge with 1 Ca, and corners with 2 Ca, 3 Pb and 4 Ga (Ga–O–Ga 111 to 138°).", "No moments survive from a start with parallel spins.", "The band gap is direct, at the zone-boundary point k = (0.5, 0.5, 0). Here k is in the reciprocal axes of the conventional cell."]}, "run_times": {"relaxation_and_ground_state": ["The learned potential PET-MAD, first guess at the structure, which DFT may not use (14 atoms): 9 s on 4 vCPUs (AMD EPYC).", "r²SCAN single point, 3 runs (14 atoms): from 10 s (32 k-points) to 31 s (256 k-points) on 4 vCPUs (Intel Xeon), summing to 64 s.", "r²SCAN relaxation (14 atoms, 45 k-points, 5 steps): 16 s on 4 vCPUs (Intel Xeon).", "r²SCAN single point with band energies, 2 runs (14 atoms, 45 k-points): 20 s (bands at 71 k-points) and 20 s (bands at 31 k-points) on 4 vCPUs (AMD EPYC).", "r²SCAN+SOC single point with band energies, 2 runs (14 atoms, 32 k-points): 9 s (bands at 10 k-points) and 19 s (with a search for the band edges over many further k-points) on 16 vCPUs (Intel Xeon).", "Together these used 16 vCPU-minutes."]}}